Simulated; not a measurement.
{"formula": "CaAg5SbO6", "space_group": "P-31c", "property": "electric field gradients and quadrupole couplings", "method": {"name": "r²SCAN", "program": "dft", "known_error": "In our tests on 74 crystals, 83 quadrupole couplings of various elements lay typically 10% from the measured ones, and within 25% four times in five, though small ones can be far off."}, "notes": ["The gradients are for atoms at rest. Vzz is the tensor's principal value of largest size. A coupling is the size of eQVzz/h, for the isotope's tabulated quadrupole moment Q (Stone, IAEA, INDC(NDS)-0833, 2021). A site's number counts its element's sites in the structure's order.", "Spin–orbit coupling is left out, which can move the gradients at and beside Sb. In our tests it moved some heavy elements' by next to nothing, and Bi's in Bi₂Se₃ by over half.", "The remaining notes are on the crystal's structure and ground state.", "r²SCAN puts Cu's and Ag's filled d levels too high, so such a compound's gap is typically 0.8 to 1.5 eV too narrow, and can close."], "structure": {"cell": {"a": 5.912, "c": 12.333}, "sites": [["Ag", "4e", 0, 0, 0.1196], ["Ag", "6g", 0.5, 0, 0], ["Ca", "2c", "1/3", "2/3", 0.25], ["Sb", "2d", "2/3", "1/3", 0.25], ["O", "12i", 0.0423, 0.3975, 0.6589]], "relaxed_in": "r²SCAN", "starting_structure": "a guess, made by putting other elements into another crystal's structure, and relaxing or resizing it with learned potentials"}, "values": {"sites": {"Ag1": {"Vzz_1e21_V_per_m2": 15.4, "asymmetry": 0.0}, "Ag2": {"Vzz_1e21_V_per_m2": -17.5, "asymmetry": 0.08}, "Ca": {"Vzz_1e21_V_per_m2": 3.35, "asymmetry": 0.0, "isotope": "43Ca", "quadrupole_coupling_size_MHz": 3.3, "highest_NQR_line_MHz": 0.708}, "Sb": {"Vzz_1e21_V_per_m2": -0.119, "asymmetry": 0.0, "Vzz_axis": "along c", "isotope": "121Sb", "quadrupole_coupling_size_MHz": 1.56, "highest_NQR_line_MHz": 0.468}, "O": {"Vzz_1e21_V_per_m2": 8.37, "asymmetry": 0.73, "isotope": "17O", "quadrupole_coupling_size_MHz": 5.18, "highest_NQR_line_MHz": 1.43}}}, "ground_state": {"method": "r²SCAN", "program": "dft", "energy_above_hull_meV_per_atom": 0, "magnetic_order": "none"}, "notes_on_the_results": {"notes": ["By Löwdin's projections, Sb's p orbital along the axis of Vzz holds 0.61 electrons, and the two across it 0.59 each on average. These counts move charge from anions to cations, so they compare only between sites with like neighbours, and to about 0.03 electron. In our tests an imbalance of under 0.2 electron followed the gradient poorly."]}, "run_times": {"this_property": ["r²SCAN single point with electric field gradients (26 atoms, 147 k-points): 7 s on 16 vCPUs (AMD EPYC).", "r²SCAN single point (26 atoms, 147 k-points): 14 s on 16 vCPUs (AMD EPYC).", "Together these used 5.6 vCPU-minutes."]}}